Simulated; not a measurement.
{"formula": "AgBr", "space_group": "Fm-3m", "property": "the optical frequencies, with the atoms that move in each", "method": {"name": "lattice dynamics at Γ, starting from the crystal as relaxed in r²SCAN-L", "program": "VASP 6.6.1", "run_in": "r²SCAN-L", "as_run": ["VASP calculated the vibrations at Γ from displacements in r²SCAN-L, for the relaxed crystal."], "in_general": "The harmonic frequencies at the zone centre of the primitive cell are calculated in the ground state's own method and magnetic order, for a metal or an insulator. They leave out the longitudinal shift, anharmonicity and the rest of the zone, so they can't show that a crystal is stable. Against 15 or more crystals' measurements, r²SCAN's and HSE06's highest frequency was typically 2 or 3% off, more if soft. Our DFT code gives the force constants, or VASP the forces on displaced atoms, from which our own scripts take them. The scripts impose the crystal's symmetry and the acoustic sum rule, and find the modes."}, "notes": ["VASP calculated the vibrations at Γ from displacements in r²SCAN-L, for the relaxed crystal."], "values": {"lowest_optical_vibration_at_Γ_in_cm⁻¹": 81, "highest_vibration_at_Γ_without_the_longitudinal_shift_in_cm⁻¹": 81}, "structure": {"cell": {"a": 5.817}, "sites": [["Ag", "4a", 0, 0, 0], ["Br", "4b", 0.5, 0.5, 0.5]], "relaxed_in": "r²SCAN-L", "starting_structure": "a measured one from the Crystallography Open Database"}, "notes_on_the_results": {"notes": ["Optical vibrations at Γ in cm⁻¹: 81 (×3). Its kinetic energy is 57% Br and 43% Ag. In a polar crystal these are the transverse frequencies.", "Each element's frequency in cm⁻¹, if one of its atoms moved in every primitive cell, all in step, with the other atoms held, as a root mean square over sites and directions: Ag 53 and Br 61. The root mean square of all the frequencies at Γ, with the three acoustic ones as zero, is 57 cm⁻¹."]}, "run_times": {"this_calculation": ["VASP, r²SCAN-L forces in one displaced cell for Γ phonons, 2 runs (2 atoms, 7×7×7 k-mesh): 41 to 44 s each on 16 vCPUs."]}}